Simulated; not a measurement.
{"step": "CH3CHO* → CH3CO* + H*", "face": "Ir(111)", "about": "Part of a network of reactions for the thermal atomic layer deposition of Ir on itself. The slab was cut from the crystal at rev-vdW-DF2's lattice (a = 3.859 Å), and is 11.1 Å thick, with its lowest 67% of atoms held. In rev-vdW-DF2's tests of this slab with Cl, CO and an adatom, a finer k-mesh than the energies' moved an energy of adsorption by up to 0.02 eV (1.0%), a wider cell (where the site was the same) by 0.05 eV (2.3%), and more held layers by 0.06 eV (2.9%), where the percentages are of those energies' mean size.", "method": "Plane-wave PAW DFT in our DFT code. rev-vdW-DF2 made the structures and vibrations, from starts that learned potentials proposed, and r²SCAN+rVV10, optB88-vdW and RPBE are single points on those structures. optB88-vdW is close kin to rev-vdW-DF2, so their agreement shows little, and RPBE has no dispersion, so it binds large fragments too weakly. A star marks what is adsorbed. Each fragment is alone in its cell on a clean face, where a film that grows is crowded and rough. Energies are electronic, with no zero-point energy unless they say so. The slab is Ir96, with its lowest 64 atoms held, in a cell of 1.03 nm² by 27.5 Å, with a dipole correction. Its k-mesh is 2×2 shifted for structures and 3×3 shifted for energies, which are extrapolated from a Gaussian smearing of 0.2 eV. Each energy had a search for lower electronic states. rev-vdW-DF2's also tested for a magnet, and the other methods have spin only where it found one. Wavenumbers are with the slab held still, so by the reduced mass the stretch of a bond to one of its atoms is too low, by up to about half where that atom is much the lighter. Reactants and products are each at their lowest found, and apart, from runs that aren't among those timed here. Free molecules and solids were relaxed in rev-vdW-DF2 too, in cells and meshes of their own, and each method has one cutoff for them and the slab. Atoms count as bonded within 1.22 times the sum of their covalent radii plus 0.1 Å, and hollows of different stacking aren't told apart.", "search": "The learned potential PET-MAD began 18 scans and 40 guesses with the bonds half made, and refined the lowest, which it also tried at 24 other places. Another learned potential climbed from 32 copies of the lowest tops. DFT tried 2 of the lowest paths, and a lower one may exist. Moves between sites and conformers are taken to be faster than the step. One calculator jumped between all these structures, which is the likely cause of any warning on its trajectory's energy.", "known_errors": ["Against 15 barriers of small molecules on Ru, Rh, Ir and NiAl, derived from measurements (three are those of functionals that match molecular beams, one of them RPBE), the mean absolute error was 0.41 eV (46% of the mean size) in rev-vdW-DF2, 0.50 (55%) in r²SCAN+rVV10, 0.35 (39%) in optB88-vdW and 0.16 (18%) in RPBE. On average rev-vdW-DF2 put the 7 from the gas 0.56 eV (77%) too low, the 5 splittings on the surface 0.29 eV (31%) too low and the 3 recombinations 0.28 eV (22%) too high. In rev-vdW-DF2, 29 differences between them of over 0.2 eV (0.87 on average) were 58% off, and 86% had the right sign. So rev-vdW-DF2 missed our pass mark (0.2 eV and 25%, with differences under 50% off and 85% right in sign). RPBE met it. Trends between faces are barely tested. No measured case had a halogen, a precursor or a large ligand, or was on Mo or a silicide.", "A random 162 steps were searched again on PET-MAD alone, about three times as hard and from another seed. In rev-vdW-DF2 its top was over 0.1 eV lower (about 14% of a typical barrier) in 24, and that much higher in 11. Only 10 of the lower ones were converged saddles that lead to the products, and those were at most 0.5 eV lower.", "As a test of the program alone, VASP made r²SCAN+rVV10 single points on the same structures for 1099 steps of smaller fragments without spin. Its barriers differed from our DFT code's by a mean 0.004 eV (0.6% of their mean size), and by at most 0.03."], "outcome": "The top is a saddle that was converged on DFT's forces, with a negative curvature along its mode. DFT relaxations from its two sides gave the structures before and after it. Those could stop at 0.05 eV/Å, so either may be a shelf and no true minimum. The saddle's mode hardly changes the reacting C–H distance, so it's mainly another motion, such as a turn, a slide or an approach to the slab.", "top_above_the_reactants_eV": {"rev-vdW-DF2": 0.14, "r²SCAN+rVV10": 0.18, "optB88-vdW": 0.15, "RPBE": 0.05, "range": "0.13 eV, 100% of their mean size (0.04 eV without RPBE)"}, "top_above_the_free_molecule_eV": {"rev-vdW-DF2": -0.78, "r²SCAN+rVV10": -1.01, "optB88-vdW": -0.75, "RPBE": 0.16, "range": "1.17 eV, 173% of their mean size (0.26 eV without RPBE)", "signs": "differ, but only by RPBE's"}, "reaction_energy_eV": {"rev-vdW-DF2": -0.84, "r²SCAN+rVV10": -0.93, "optB88-vdW": -0.82, "RPBE": -0.96, "range": "0.14 eV, 16% of their mean size (0.11 eV without RPBE)", "signs": "agree"}, "rates": {"about": "By transition-state theory, at kT/h over the highest in free energy of the top and the two sides, with no tunnelling, diffusion or count of equivalent paths. Where two fragments meet, a constant is per site, and is to be multiplied by both coverages. The adsorbate's atoms vibrate harmonically on a rigid slab, with imaginary modes and those under 50 cm⁻¹ raised to that, which understates the entropy of what is loosely bound.", "°C": [200, 300, 400], "forward": {"rev-vdW-DF2_zero_point_change_to_the_top_eV": -0.05, "rev-vdW-DF2_prefactor_over_the_top_at_300_°C_per_s": "3.9e+12", "log10_rate_constant_per_s": {"rev-vdW-DF2": [11.6, 11.8, 12.0], "r²SCAN+rVV10": [11.2, 11.5, 11.7], "optB88-vdW": [11.6, 11.8, 11.9], "RPBE": [12.6, 12.6, 12.6], "range": [1.4, 1.1, 0.9], "range_without_RPBE": [0.4, 0.3, 0.3]}}, "backward": {"rev-vdW-DF2_zero_point_change_to_the_top_eV": 0.06, "rev-vdW-DF2_prefactor_over_the_top_at_300_°C_per_s": "4.3e+11", "log10_rate_constant_per_s": {"rev-vdW-DF2": [0.6, 2.5, 3.8], "r²SCAN+rVV10": [-0.8, 1.3, 2.8], "optB88-vdW": [0.7, 2.5, 3.9], "RPBE": [0.2, 2.2, 3.6], "range": [1.5, 1.2, 1.1], "range_without_RPBE": [1.5, 1.2, 1.1]}}, "from_the_gas": {"about": "Of an ideal gas that is trapped at every collision, and then either leaves or takes this step, on 15 sites a nm².", "collisions_per_site_and_s_at_10_Pa": [12000.0, 11000.0, 10000.0], "log10_chance_per_collision": {"rev-vdW-DF2": [0.0, 0.0, -0.2], "r²SCAN+rVV10": [0.0, 0.0, 0.0], "optB88-vdW": [0.0, 0.0, -0.3], "RPBE": [-7.5, -7.1, -6.8], "range": [7.5, 7.1, 6.8], "range_without_RPBE": [0.0, 0.0, 0.3]}}}, "in_rev-vdW-DF2": {"apart": {"CH3CHO*": "C to 1 Ir; O to 2 Ir", "CH3CO*": "C to 1 Ir; O to 1 Ir", "H*": "H to 1 Ir"}, "along_the_path": {"before": {"eV_against_the_top_on_the_structures_mesh": -0.04, "parting_C5–H6_Å": 1.11, "bonded": "C to 1 Ir; O to 1 Ir"}, "top": {"eV_against_the_top_on_the_structures_mesh": 0.0, "parting_C5–H6_Å": 1.16, "bonded": "C to 1 Ir; O to 1 Ir"}, "after": {"eV_against_the_top_on_the_structures_mesh": -0.91, "parting_C5–H6_Å": 2.72, "bonded": "C to 1 Ir; H to 1 Ir; O to 1 Ir"}}, "at_the_top": {"bonds_to_the_slab_Å": {"C5–Ir(s)": [2.15], "O7–Ir(s)": [2.01]}, "own_bonds_Å": {"C1–H2": 1.1, "C1–H3": 1.1, "C1–H4": 1.1, "C1–C5": 1.51, "C5–H6": 1.16, "C5–O7": 1.36}, "bader_charge_e": -0.35, "bader_charges_e": {"C1": 0.03, "H2": 0.03, "H3": 0.03, "H4": 0.02, "C5": 0.47, "H6": 0.0, "O7": -0.93}, "work_function_eV": {"clean": 5.75, "with_it": 5.38}, "d_band_centre_of_the_bonded_atoms_when_clean_eV": -2.13, "largest_move_of_a_slab_atom_Å": 0.11, "wavenumbers_cm-1": "59i 143 179 221 251 348 402 557 794 883 1021 1051 1115 1223 1336 1413 1416 2255 2931 3002 3035", "structure_Å": "C1 0.00 0.00 3.20; H2 -0.47 0.35 4.14; H3 1.02 0.40 3.14; H4 0.05 -1.10 3.22; C5 -0.82 0.48 2.02; H6 -1.85 -0.04 2.01; O7 -1.02 1.83 2.00; Ir(s) -0.03 -0.10 0.11; Ir(s) -1.39 2.29 0.07"}}, "notes": ["In RPBE the reactant lies above the free molecule at this structure, so that method's rates here mean little.", "No barrier was sought between the gas and its adsorbed state."], "run_times": ["a search for a fragment's poses with the learned potential PET-MAD (103 atoms): 234 s on 16 vCPUs (AMD EPYC).", "a search for a step's saddles with the learned potential PET-MAD (103 atoms): 1,141 s on 16 vCPUs (AMD EPYC).", "rev-vdW-DF2 search for a saddle and its ends in our DFT code, with the learned potential PET-MAD choosing the steps (103 atoms): 871 s on 16 vCPUs (AMD EPYC).", "rev-vdW-DF2 relaxation of a slab in our DFT code (96 atoms): 58 s on 16 vCPUs (AMD EPYC).", "rev-vdW-DF2 single point on a slab in our DFT code, with a search for lower electronic states, 3 runs (96 to 103 atoms): 30 to 457 s each on 16 vCPUs (AMD EPYC).", "r²SCAN+rVV10 single point on a slab in our DFT code, with a search for lower electronic states, 2 runs (96 to 103 atoms): 206 to 256 s each on 16 vCPUs (AMD EPYC).", "optB88-vdW single point on a slab in our DFT code, with a search for lower electronic states, 2 runs (96 to 103 atoms): 52 to 96 s each on 16 vCPUs (AMD EPYC).", "RPBE single point on a slab in our DFT code, with a search for lower electronic states, 2 runs (96 to 103 atoms): 39 to 58 s each on 16 vCPUs (AMD EPYC).", "searches for saddles and their ends with a learned potential, and not DFT (103 atoms): 25 s on one shared H100.", "rev-vdW-DF2 force constants of an adsorbate by finite differences in our DFT code, 2 runs (103 atoms): 410 to 524 s each on 16 vCPUs (AMD EPYC)."]}